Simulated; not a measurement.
{"formula": "Sr2CaPt4Sb3", "space_group": "P-4m2", "property": "Mössbauer parameters", "of": {"nucleus": "121Sb"}, "method": {"name": "r²SCAN", "program": "dft", "known_error": "In our tests its isomer shifts missed 16 measured ones by 0.5 mm/s on average, and its quadrupole couplings missed 83 measured ones of various elements, three of them Sb's, by 10% in the median."}, "notes": ["The parameters are for atoms at rest. Velocities are for the γ ray of 37.13 keV. The coupling is eQVzz, for the ground level's tabulated quadrupole moment Q of −543 mb (Stone, IAEA, INDC(NDS)-0833, 2021). A site's number counts its element's sites in the structure's order.", "The isomer shift is against InSb, from the density at the nucleus by a straight line that is fitted to the measured shifts of 16 sites. In our tests that line put InSb itself at +0.47 mm/s, and not at zero. How well it ranks similar crystals hasn't been tested.", "Spin–orbit coupling is left out, which can move the gradients at and beside Pt and Sb. In our tests it moved some heavy elements' by next to nothing, and Bi's in Bi₂Se₃ by over half."], "values": {"sites": {"Sb1": {"isomer_shift_mm_per_s": 1.52, "quadrupole_coupling_mm_per_s": -4.83, "Vzz_1e21_V_per_m2": 11.0, "asymmetry": 0, "Vzz_axis": "along c"}, "Sb2": {"isomer_shift_mm_per_s": 1.77, "quadrupole_coupling_mm_per_s": 0.85, "Vzz_1e21_V_per_m2": -1.94, "asymmetry": 0.68, "Vzz_axis": "along c (towards a neighbouring Pt)"}}, "mean_isomer_shift_mm_per_s": 1.69}, "structure": {"cell": {"a": 4.639, "c": 11.054}, "sites": [["Sr", "2g", 0, 0.5, 0.2702], ["Ca", "1a", 0, 0, 0], ["Pt", "1c", 0.5, 0.5, 0.5], ["Pt", "1d", 0, 0, 0.5], ["Pt", "2g", 0, 0.5, 0.8574], ["Sb", "1b", 0.5, 0.5, 0], ["Sb", "2g", 0, 0.5, 0.6227]], "relaxed_in": "r²SCAN", "starting_structure": "a calculated one from the Alexandria database"}, "ground_state": {"method": "r²SCAN", "program": "dft", "energy_above_hull_meV_per_atom": 88, "magnetic_order": "none"}, "notes_on_the_results": {"notes": ["By Löwdin's projections, Sb1's valence shell holds 1.54 s and 3.70 p electrons, of which the p orbital along the axis of Vzz holds 1.17 electrons, and the two across it 1.27 each on average; Sb2's valence shell holds 1.52 s and 3.47 p electrons, of which the p orbital along the axis of Vzz holds 1.14 electrons, and the two across it 1.17 each on average. These counts move charge from anions to cations, so they compare only between sites with like neighbours, and to about 0.03 electron. In our tests an imbalance of under 0.2 electron followed the gradient poorly. In a few test crystals an s electron was worth about −19 mm/s of shift, and a p electron +1."]}, "run_times": {"this_property": ["r²SCAN single point with electric field gradients (10 atoms, 1,620 k-points): 38 s on 16 vCPUs (Intel Xeon).", "r²SCAN single point with electric field gradients (10 atoms, 768 k-points): 2.6 min on 4 vCPUs (Intel Xeon).", "r²SCAN single point (10 atoms, 384 k-points): 63 s on 4 vCPUs (Intel Xeon).", "Together these used 25 vCPU-minutes."]}}